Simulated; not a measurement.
{"formula": "Co", "space_group": "P4_132", "property": "relaxed structure and formation energy", "method": {"name": "r²SCAN", "program": "dft", "known_error": "On elements in our tests, it missed measured volumes by 1.5% on average. Its competing phases and elements may have used one too. Put on one zero, their energies agreed within 0.13 meV per atom in nine of ten, but about one magnetic run in fifty ended in another state."}, "notes": ["A learned potential took the relaxation's first steps, and DFT finished it. No distortion of lower symmetry was looked for, except any that an order of spins or orbitals brings, so the crystal may be unstable against one.", "The hull is built from a list of measured and predicted phases of these elements, in the same method. Most of those were relaxed by a learned potential and then loosely by DFT, which in a few left the potential's cell as it was.", "In our tests the cohesive energies of 22 transition metals missed by 0.4 eV per atom on average, and a compound carries its elements' errors in proportion.", "The states at the Fermi level are averaged over about 0.1 eV.", "A label such as Co1 counts that element's sites, in the structure's order.", "r²SCAN can give a metal moments that are too large, or that the real one lacks, and can choose the wrong order."], "caution": "Some of these results are doubtful; see the notes after them.", "values": {"formation_energy_eV_per_atom": 0.054, "energy_above_hull_meV_per_atom": 60, "cohesive_energy_eV_per_atom": 4.67, "band_gap_eV": 0.0, "states_at_fermi_level_per_eV_per_atom": 0.71, "unenhanced_sommerfeld_coefficient_mJ_per_K2_per_mol_of_atoms": 1.67, "density_g_per_cm3": 8.97, "volume_Å3_per_atom": 10.91, "magnetic_order": "ferromagnetic", "kind_of_order_is_decided_in_this_method": true, "net_moment_μB_per_formula_unit": 1.81, "dimensions_of_bonding": 3, "is_polar": false, "nearest_neighbours_Å": {"Co–Co": 2.29}, "neighbours": {"Co1": "12 Co at 2.29 to 2.55 Å [distorted icosahedron]", "Co2": "12 Co at 2.41 to 2.59 Å"}}, "measured": ["Measured on Co (P63/mmc): Sommerfeld coefficient 4.75 mJ/(K²·mol of atoms) (low-temperature specific heat).", "Measured on Co (P63/mmc): Sommerfeld coefficient 4.5 mJ/(K²·mol of atoms).", "Measured on Co (phase not stated): band gap 0 eV (a metal, no gap).", "Measured on Co (P63/mmc): band gap 0 eV (a metal, no gap).", "Measured on Co (P63/mmc): cohesive energy 4.44 eV per atom (heat of atomization).", "Measured on Co (P63/mmc): cohesive energy 105 kcal/mol (298 K).", "Measured on Co (P63/mmc): cohesive energy 4.4 eV per atom (sublimation energy).", "Measured on Co (hexagonal, P63/mmc): density 8.8 g/cm³ (293 K).", "Measured on Co (α, hcp, P63/mmc): density 8.9 g/cm³ (293 K).", "Measured on Co (α, hexagonal, P63/mmc): density 8.85 g/cm³ (293 K).", "Measured on Co (face-centered cubic, Fm-3m): formation enthalpy 0.11 kcal/mol (298 K, relative to hexagonal Co).", "Measured on Co (P63/mmc): saturation moment per atom 1.7 μB (bulk).", "Measured on Co (hcp, P63/mmc): saturation moment per atom 1.7 μB.", "Measured on Co (phase not stated): saturation moment per atom 1.72 μB (saturation, low temperature).", "Measured on Co (Fm-3m): volume 11.13 Å³/atom (diffraction).", "Measured on Co (Fm-3m): volume 11.13 Å³/atom (291 K, diffraction)."], "structure": {"cell": {"a": 6.02}, "sites": [["Co", "8c", 0.0558, 0.0558, 0.0558], ["Co", "12d", 0.125, 0.1991, 0.4491]], "relaxed_in": "r²SCAN", "before_relaxation": {"source": "a calculated one from the Materials Cloud three-dimensional crystals database, as copied in the data set Massive Atomic Diversity", "space_group": "P4_132", "cell": {"a": 5.96}, "sites": [["Co", "8c", 0.0566, 0.0566, 0.0566], ["Co", "12d", 0.125, 0.1987, 0.4487]]}}, "notes_on_the_results": {"notes": ["The formation energy is relative to ferromagnetic fcc Co (lower in r²SCAN than its usual form).", "The crystal lies 60 meV per atom above another structure of this formula, one from the Materials Project in space group Im-3m. That structure has a formation energy of −0.006 eV per atom and 11.0 Å³ per atom, and is listed with 1 atom in its primitive cell. On its own mesh of k-points, that structure's gap is zero in r²SCAN.", "Another structure of this formula, a measured one (COD 9010968) in space group Fm-3m, lies 54 meV per atom below the crystal."]}, "run_times": {"relaxation_and_ground_state": ["r²SCAN single point, 3 runs (20 atoms): from 20 s (128 k-points, light settings) to 47 s (128 k-points, spin-polarised, light settings) on 4 vCPUs (AMD EPYC), summing to 1.7 min.", "r²SCAN single point, 3 runs (20 atoms, spin-polarised): from 24 s (500 k-points) to 79 s (392 k-points) on 16 vCPUs, summing to 2.4 min.", "r²SCAN relaxation, 2 runs (20 atoms, 256 k-points, spin-polarised): 18 s (6 steps) and 2.2 min (8 steps) on 16 vCPUs (AMD EPYC).", "r²SCAN single point, with its SCF unconverged (20 atoms, 128 k-points, spin-polarised, light settings): 11 min on 4 vCPUs (AMD EPYC).", "r²SCAN single point, with its SCF unconverged (20 atoms, 128 k-points, spin-polarised, light settings): 6.8 min on 16 vCPUs (Intel Xeon).", "r²SCAN single point (20 atoms, 128 k-points, spin-polarised, light settings): 99 s on 16 vCPUs (AMD EPYC).", "r²SCAN single point (20 atoms, 128 k-points, spin-polarised, light settings): 4.2 min on 32 vCPUs (AMD EPYC).", "r²SCAN single point with band energies (20 atoms, 500 k-points, bands at 72 k-points, spin-polarised): 52 s on 16 vCPUs (AMD EPYC).", "Together these used 6.9 vCPU-hours."]}}